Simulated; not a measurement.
{"formula": "ScNi2As2", "space_group": "P4/nmm", "property": "optical response and colour of a metal", "method": {"name": "r²SCAN", "program": "dft", "known_error": "In our tests on 21 metals, its reflectance near 633 nm missed the measured one by 4 percentage points in the median, but by 19 to 28 in copper, TiN and AuAl₂, and in an earlier test by 38 in VN."}, "notes": ["The spectrum is that of independent particles, without local fields or spin–orbit coupling. The free electrons' damping isn't calculated, but taken as 0.1 eV. The transitions between bands are smeared by 0.1 eV, and their lifetimes, which would smooth peaks and dips, are left out.", "A reflectance is a flat surface's at normal incidence, and the colour is that of its mirror reflection in daylight. They and ε are means over polarisations. The film is free-standing and has that mean ε, and the sunlight is AM1.5G. The sphere is far smaller than the wavelength, and a value for a range is a mean over photon energy.", "The lowest plasmon is taken as the first energy at which ε₁ rises through zero with an ε₂ under 2, or under 5 if that zero is sharp. The strongest peak of energy loss can lie far higher. Over 8 eV ε₁ often grazes zero, so the plasmon can be many eV wide, and another zero could have counted. Its energy hasn't been tested against measurement."], "structure": {"origin_choice": 2, "cell": {"a": 3.889, "c": 9.926}, "sites": [["Sc", "2c", 0.25, 0.25, 0.2262], ["Ni", "2a", 0.75, 0.25, 0], ["Ni", "2c", 0.25, 0.25, 0.6362], ["As", "2b", 0.75, 0.25, 0.5], ["As", "2c", 0.25, 0.25, 0.8644]], "relaxed_in": "r²SCAN", "starting_structure": "a calculated one from the Alexandria database"}, "values": {"unscreened_plasma_energy_of_free_electrons_eV": 3.05, "least_unscreened_plasma_energy_over_polarisations_eV": 2.31, "polarisation_of_plasmon_and_onset": "across c", "lowest_plasmon_eV": 18.92, "interband_onset_eV": null, "reflectance_percent": {"450 nm": 46, "550 nm": 52, "633 nm": 60, "650 nm": 60}, "permittivity_at_633_nm": {"ε1": -4.6, "ε2": 22}, "interband_ε2": {"0.5 eV": 51, "0.75 eV": 37, "1 eV": 27, "1.25 eV": 33, "1.5 eV": 29, "2 eV": 21, "3 eV": 11, "5 eV": 8.3}, "plasmonic_quality_−ε1/ε2_at_633_nm": 0.21, "colour_CIELAB": {"L*": 78, "a*": 3, "b*": 8, "C*": 8}, "sunlight_absorbed_by_an_opaque_piece_percent": 44, "daylight_through_a_10_nm_film_percent": 27, "width_of_hyperbolic_range_eV": 0.0, "absorption_of_a_small_sphere_in_water_um2_per_um3": {"400 to 700 nm": 17, "700 to 1350 nm": 4.4}, "mean_interband_ε2_from_800_to_2500_nm": 34}, "ground_state": {"method": "r²SCAN", "program": "dft", "energy_above_hull_meV_per_atom": 123, "magnetic_order": "none"}, "notes_on_the_results": {"notes": ["The free electrons' plasma energy is 3.05 eV (3.4 across c and 2.3 along c). The plasmon is given for light polarised across c, where the crystal conducts best. That polarisation's ε₁ first rises through zero at 0.93 eV, but with an ε₂ of 28 that is too damped to count as a plasmon. The lowest zero that is sharp, or has little loss, is the plasmon at 18.92 eV.", "Up to 8 eV, the mean ε₂ of the transitions between bands has a local peak of 11 at 5.6 eV. For light polarised across c, the ε₂ of the transitions between bands is already over 1 at 0.3 eV, the lowest energy that is looked at, so no onset is given. A clear window, in which it stays under 1 just above the plasmon, is looked for only where the plasmon lies under 5 eV.", "The absorption of a small sphere of it in water has no strong, clear peak between 0.5 and 5 eV, but rises to 49 μm² per μm³ by 5 eV. The sphere's plasmon needs ε₁ near −3.5 and a small ε₂.", "From 2.29 eV to 3.05 eV, ε₁ is negative for one polarisation and positive for another, and that is the widest of several such stretches. But to count as hyperbolic it has to be larger in size than ε₂ in both, and no such range is 0.05 eV wide. Within that stretch it comes nearest at 2.44 eV, where ε is −2.5 + 15i across c and 2.1 + 12i along c."]}, "run_times": {"this_property": ["r²SCAN single point with independent-particle optics (10 atoms, 384 k-points, 192-point k-mesh for the optics, 155 bands, k·p interpolation between the k-points): 1.8 min on 4 vCPUs (Intel Xeon)."]}}